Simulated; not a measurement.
{"property": "core-level binding energies and their shifts (XPS)", "surface": "Ru(0001), with a full layer of H in fcc hollows", "species": "AlH3(NMe3) (trihydrido(trimethylamine)aluminium), adsorbed whole. 2 of its H are each bonded to 1 Ru of the surface; its Al is bonded to 3 Ru of the surface. Within the slab 3 Ru–H bonds formed.", "structure_from": "r²SCAN+rVV10 in our DFT code relaxed it, after a search with a learned potential. It's the lowest structure found in which the adsorbate stays whole, and its reactions, which may lead lower, weren't searched for. In that functional it lies at -1.44 eV from the clean slab and the free adsorbate.", "series": ["Core levels after adsorption of compounds of Al on Ru(0001), with a full layer of H in fcc hollows, changing the ligands", "Core levels after adsorption of AlH3(NMe3) on Ru(0001), changing how the surface is ended"], "slab": "The slab was cut from the bulk crystal, with 4 atomic layers. The lowest 2 are held at the bulk's places. Here its cell has 64 Ru, 28 H, Al, 3 C and N in all, on 1.01 nm², which makes 0.99 of the added species per nm².", "definition": "A binding energy is the energy that takes one electron out of that atom's core shell, with the other electrons relaxed and the nuclei held, as in the main line of an X-ray photoelectron spectrum (XPS). It counts from the Fermi level. For a shift from a gas, the clean face's work function is added. A shift is this line less the other, so that a positive one is a higher binding energy. Its initial-state part is the change in the depth of the shell's Kohn–Sham level without a hole, and its final-state part is the rest, which is negative where the hole is better screened. Satellites, multiplets and vibrations are left out.", "method": "Plane-wave PAW DFT in VASP 6.6.1, in r²SCAN, RPBE and PBEsol, all on that one structure, with a cutoff of 450 eV, real-space projectors, Gaussian smearing of 0.15 eV, a shifted 3×3 mesh, and the Coulomb kernel cut off across the vacuum. The PAW files are Ru, H, Al_GW, C and N_GW. Each energy is the difference of two self-consistent total energies, with and without the hole (ΔSCF). The hole is spherical and has no spin, and the rest of the core is frozen. The runs have no spin. The electron goes to the Fermi level. Our own classical correction, for a charge and its mirror image with the calculated dipole, takes out the repulsion of the hole's periodic images. Charges are Bader's, from critic2, and count the hole's own. They're only a rough guide to a shift, since a hole makes its atom's basin swell, and the border between two atoms of one element moves easily. So a species' gain of Bader electrons overstates what the hole draws from the slab, most of all where its atom is bonded to the surface. A bond here is a distance within about 0.4 Å of the sum of two covalent radii.", "scale": "The calculation gives only differences, so each functional is made to match one measured line of each element, which no shift depends on: Al 2p3/2 at 72.7 eV from the Fermi level in aluminium (as given by Preobrajenski et al., 2021); N 1s at 405.52 eV in NH3 gas (as given by Jana and Herbert, 2023); C 1s at 290.84 eV in CH4 gas (as given by Wang and Chong, 2025); Ru 3d5/2 at 280 eV from the Fermi level in ruthenium (as given by the X-Ray Data Booklet).", "known_errors": "Our lab check was on faces of metals, clean and with atoms or small molecules. r²SCAN missed 19 measured shifts of the substrate's own top atoms by 0.07 eV on average, or 20% of their mean size (RPBE by 0.06 eV and PBEsol by 0.06 eV), and by 0.1 at most, and had the right sign in 15 of the 15 of 0.2 eV or more. It missed 34 binding energies by 0.20 eV on average, or 0.05% (RPBE by 0.26 eV and PBEsol by 0.27 eV), and by 0.7 at most. In a change of those from one species or surface to another it missed by 0.29 eV, or 23% of the changes' mean size. That met our own marks. It had no case like this one, with such a species on this sort of substrate, so these values' errors may be larger. The scale of Al is set in a metallic crystal, and carries over to other materials less well. On such scales r²SCAN's binding energies of gases were off from measurements by -0.1 to +0.1 eV for Sn, -1.2 to -0.3 eV for Ti, -1.1 to -0.3 eV for Cr, +0.3 to +0.4 eV for Fe and +0.2 to +0.9 eV for Co (at most 0.3%), and no other element was tested. A distance between such a line and another element's has that error too, and shifts between like compounds should be surer. On the molecules by which we chose the PAW files, r²SCAN's shifts differed on average from those of all-electron PySCF, whose whole core relaxes, by 0.15 eV for Al (6%; 6 molecules; 0.09 eV in the final-state part alone), 0.04 eV for N (1%; 8 molecules; 0.02 eV in the final-state part alone), 0.05 eV for C (1%; 10 molecules; 0.03 eV in the final-state part alone) and 0.34 eV for Ru (5%; 3 molecules; 0.07 eV in the final-state part alone). In tests on Al, Cu or Ru, a line moved by 0.02 eV on average and 0.07 at most with the holes twice as far apart, at the same coverage (6 holes, in PBEsol); by 0.01 eV on average and 0.02 at most with a finer k-mesh (6 holes, in PBEsol); by 0.04 eV on average and 0.14 at most with a cutoff of 600 eV and exact projectors (6 holes, in r²SCAN). At the top of a tall species the holes' distance moved one by 0.11 eV. No thicker slab of a metal was tested. No shift of a surface species from a free molecule was checked against measurements, and such a one also has the error of the face's vacuum level. The lines are for this coverage, and include the field of the species in the other cells. In three PBEsol tests outside metals, a quarter of the coverage moved a line by 0.14 to 0.37 eV, or 14 to 27% of the species' change to the vacuum level. A line also depends on its structure: bonds 0.02 Å shorter moved one molecule's Hf 4f by 0.22 eV.", "substrate": {"about": "Its own lines are of a hole in a supercell of 96 atoms of the bulk crystal, at the slab's calculated lattice. The scales' crystals have lattices of their own, so even a pure metal's line can differ a little from the one that sets its scale.", "binding_energy_eV": {"Ru 3d5/2": {"r²SCAN": 279.99, "RPBE": 280.0, "PBEsol": 279.99}}, "clean_face's_work_function_eV": {"r²SCAN": 5.0, "RPBE": 4.84, "PBEsol": 5.03}, "work_function_with_the_species_in_r²SCAN_eV": 3.28}, "lines": [{"line": "Al 2p3/2", "atom": "Al1", "which_is": "Al in AlH3(NMe3), bonded to 3 H and N, and to 3 Ru of the surface", "atoms_like_it_with_itself": 1, "bond_lengths_ang": {"H": [1.59, 1.79, 1.79], "N": [2.12], "surface Ru": [2.59, 2.59, 2.71]}, "height_over_the_clean_face's_outermost_heavy_atom_ang": 2.3, "binding_energy_eV": {"r²SCAN": 73.13, "RPBE": 73.16, "PBEsol": 73.07}, "shifts": [{"from": "free AlH3(NMe3)'s Al bonded to 3 H and N", "eV": {"r²SCAN": -0.35, "RPBE": -0.46, "PBEsol": -0.33}, "initial-state_part_in_r²SCAN_eV": 2.45, "final-state_part_in_r²SCAN_eV": -2.8}], "in_r²SCAN": {"bader_charge_without_and_with_the_hole_e": [2.18, 1.66], "species'_gain_of_bader_electrons_with_the_hole": 1.15, "correction_for_the_hole's_images_already_included_eV": -0.02}}, {"line": "N 1s", "atom": "N2", "which_is": "N in AlH3(NMe3), bonded to 3 C and Al", "atoms_like_it_with_itself": 1, "bond_lengths_ang": {"C": [1.48, 1.48, 1.48], "Al": [2.12]}, "height_over_the_clean_face's_outermost_heavy_atom_ang": 3.9, "doubt": "With a hole in every cell the work function is under 2 eV, so the species probably draws too many electrons. In one such test, putting the holes twice as far apart cut those by 30%, and the line by 0.11 eV.", "binding_energy_eV": {"r²SCAN": 401.17, "RPBE": 401.27, "PBEsol": 401.26}, "shifts": [{"from": "free AlH3(NMe3)'s N bonded to 3 C and Al", "eV": {"r²SCAN": -0.39, "RPBE": -0.42, "PBEsol": -0.42}, "initial-state_part_in_r²SCAN_eV": 1.23, "final-state_part_in_r²SCAN_eV": -1.62}], "in_r²SCAN": {"bader_charge_without_and_with_the_hole_e": [-1.24, -1.19], "species'_gain_of_bader_electrons_with_the_hole": 0.52, "correction_for_the_hole's_images_already_included_eV": -0.23}}, {"line": "C 1s", "atom": "C3", "which_is": "C in AlH3(NMe3), bonded to 3 H and N", "atoms_like_it_with_itself": 3, "bond_lengths_ang": {"H": [1.09, 1.09, 1.1], "N": [1.48]}, "height_over_the_clean_face's_outermost_heavy_atom_ang": 4.7, "doubt": "With a hole in every cell the work function is under 2 eV, so the species probably draws too many electrons. In one such test, putting the holes twice as far apart cut those by 30%, and the line by 0.11 eV. The hole draws much of an electron from the slab, although it lies over 4 Å above the surface. That state may be weak in a spectrum, whose main line would then lie higher.", "binding_energy_eV": {"r²SCAN": 287.08, "RPBE": 286.98, "PBEsol": 286.94}, "shifts": [{"from": "free AlH3(NMe3)'s C bonded to 3 H and N", "eV": {"r²SCAN": -0.06, "RPBE": -0.23, "PBEsol": -0.13}, "initial-state_part_in_r²SCAN_eV": 1.23, "final-state_part_in_r²SCAN_eV": -1.29}], "in_r²SCAN": {"bader_charge_without_and_with_the_hole_e": [0.23, -0.82], "species'_gain_of_bader_electrons_with_the_hole": 0.64, "range_of_the_like_atoms'_initial-state_shifts_from_this_one_eV": [-0.25, 0.0], "correction_for_the_hole's_images_already_included_eV": -0.11}}, {"line": "Ru 3d5/2", "atom": "Ru4", "which_is": "surface Ru bonded to 4 H and 9 Ru, and to Al of the species", "atoms_like_it_with_itself": 2, "bond_lengths_ang": {"H": [1.66, 1.8, 1.82, 1.9], "Ru": "2.71 to 2.84", "species Al": [2.59]}, "height_over_the_clean_face's_outermost_heavy_atom_ang": 0.2, "binding_energy_eV": {"r²SCAN": 279.97, "RPBE": 279.96, "PBEsol": 279.91}, "shifts": [{"from": "the substrate's own line", "eV": {"r²SCAN": -0.03, "RPBE": -0.03, "PBEsol": -0.08}, "initial-state_part_in_r²SCAN_eV": -0.13, "final-state_part_in_r²SCAN_eV": 0.1}], "in_r²SCAN": {"bader_charge_without_and_with_the_hole_e": [0.02, -0.25], "correction_for_the_hole's_images_already_included_eV": 0.0}}, {"line": "Ru 3d5/2", "atom": "Ru5", "which_is": "surface Ru bonded to H and 12 Ru", "atoms_like_it_with_itself": 3, "bond_lengths_ang": {"H": [1.96], "Ru": "2.61 to 2.84"}, "height_over_the_clean_face's_outermost_heavy_atom_ang": -2.1, "binding_energy_eV": {"r²SCAN": 280.01, "RPBE": 280.02, "PBEsol": 280.01}, "shifts": [{"from": "the substrate's own line", "eV": {"r²SCAN": 0.02, "RPBE": 0.02, "PBEsol": 0.02}, "initial-state_part_in_r²SCAN_eV": 0.04, "final-state_part_in_r²SCAN_eV": -0.02}], "in_r²SCAN": {"bader_charge_without_and_with_the_hole_e": [0.02, -0.28], "correction_for_the_hole's_images_already_included_eV": 0.0}}, {"line": "Ru 3d5/2", "atom": "Ru6", "which_is": "surface Ru bonded to 3 H and 9 Ru, and to Al of the species", "atoms_like_it_with_itself": 1, "bond_lengths_ang": {"H": [1.84, 1.84, 1.88], "Ru": "2.62 to 2.76", "species Al": [2.71]}, "height_over_the_clean_face's_outermost_heavy_atom_ang": 0.0, "binding_energy_eV": {"r²SCAN": 279.57, "RPBE": 279.59, "PBEsol": 279.57}, "shifts": [{"from": "the substrate's own line", "eV": {"r²SCAN": -0.43, "RPBE": -0.4, "PBEsol": -0.42}, "initial-state_part_in_r²SCAN_eV": -0.38, "final-state_part_in_r²SCAN_eV": -0.05}], "in_r²SCAN": {"bader_charge_without_and_with_the_hole_e": [-0.06, -0.33], "correction_for_the_hole's_images_already_included_eV": 0.0}}], "agreement_of_the_functionals": {"shifts_whose_sign_they_agree_on": 3, "shifts_whose_sign_they_disagree_on": 0, "other_shifts_within_0.1_eV_of_zero_in_one_or_more": 3, "their_mean_span": "0.07 eV, or 32% of the shifts' mean size"}, "clean_face's_top_atoms'_binding_energies_in_r²SCAN_eV": ["Ru bonded to 3 H and 9 Ru, 0.0 Å deep: 279.77", "Ru bonded to 12 Ru, 2.1 Å deep: 280.10"], "structure": {"about": "In Å, with z along the outward normal. The atoms with lines are numbered, and the rest of the species and the slab's nearest atoms follow.", "cell_ang": [[10.788, 0.0, 0.0], [-5.394, 9.343, 0.0], [0.0, 0.0, 23.0]], "atoms": ["Al1 0.00 0.00 0.00", "N2 1.13 -0.65 1.67", "C3 1.44 0.56 2.46", "Ru4 0.03 -1.62 -2.02", "Ru5 1.42 -0.82 -4.36", "Ru6 -1.33 0.77 -2.23", "H -1.08 0.63 0.99", "H -0.03 -1.75 -0.37", "H 1.50 0.90 -0.37", "C 2.38 -1.38 1.39", "C 0.23 -1.52 2.46", "H 2.16 -2.28 0.82", "H 3.05 -0.75 0.82", "H 2.87 -1.66 2.34", "H 0.02 -2.43 1.89", "H 0.71 -1.80 3.41", "H -0.70 -0.99 2.67", "H 1.92 0.29 3.40", "H 2.12 1.20 1.88", "H 0.52 1.11 2.66", "Ru 1.42 0.78 -2.02", "H 1.42 2.44 -1.25", "H -1.40 -2.45 -1.25", "H 1.46 -2.42 -1.27", "H -1.32 2.31 -1.22", "H -2.66 -0.01 -1.22", "H 2.83 -0.05 -1.27", "H 0.11 -0.06 -3.11", "Ru 2.75 -1.58 -6.48", "Ru -2.64 1.52 -4.37", "Ru 2.79 -1.61 -2.27", "Ru 1.40 0.75 -6.48", "Ru 0.05 -1.58 -6.48", "Ru 2.74 -3.13 -4.37", "Ru 4.08 -0.81 -4.37", "Ru 0.05 1.54 -4.38", "Ru -1.31 -0.82 -4.38", "Ru -4.00 0.75 -2.28", "Ru -2.65 3.09 -2.28", "Ru 2.75 1.53 -4.36", "Ru 0.05 -3.15 -4.37", "Ru -1.31 -3.95 -2.28", "Ru 0.04 3.12 -2.27", "Ru -2.68 -1.59 -2.27"]}, "run_times": ["the ground state of a slab in VASP, in PBEsol and then RPBE and then r²SCAN (97 atoms): 1,305 s on 16 vCPUs (AMD EPYC).", "a core hole of a slab in VASP, in PBEsol and then RPBE and then r²SCAN, 6 runs (97 atoms): 1,570 to 2,152 s each on 16 vCPUs (AMD EPYC, Intel Xeon)."]}